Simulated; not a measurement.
{"formula": "BaAgCr2O8", "space_group": "P-1", "property": "electric field gradients and quadrupole couplings", "method": {"name": "r²SCAN", "program": "dft", "known_error": "In our tests on 74 crystals, none a known magnet or with a U, 83 quadrupole couplings lay typically 10% from the measured ones, but small ones can be far off, and in four salts with nearly degenerate d orbitals Fe's Mössbauer splittings were mostly 1.6 to 3 times too large."}, "notes": ["The gradients are for atoms at rest. Vzz is the tensor's principal value of largest size. A coupling is the size of eQVzz/h, for the isotope's tabulated quadrupole moment Q (Stone, IAEA, INDC(NDS)-0833, 2021). A site's number counts its element's sites in the structure's order.", "The gradients are those of the magnetic state, whose order, uneven filling of the orbitals or slight distortion can give a site a gradient or an asymmetry that the structure's symmetry forbids. Where it makes a site's atoms differ, the largest is given. An NQR line leaves out the hyperfine field of that order, which would split it.", "The remaining notes are on the crystal's structure and ground state.", "r²SCAN can choose the wrong magnetic order, or give one to a crystal that really has none."], "caution": "The crystal's structure or ground state is in some doubt; see the notes after the results.", "values": {"sites": {"Ag": {"Vzz_1e21_V_per_m2": -11.9, "asymmetry": 0.16}, "Ba1": {"Vzz_1e21_V_per_m2": -4.85, "asymmetry": 0.31, "isotope": "137Ba", "quadrupole_coupling_size_MHz": 27.7, "highest_NQR_line_MHz": 14.1}, "Ba2": {"Vzz_1e21_V_per_m2": -4.61, "asymmetry": 0.27, "isotope": "137Ba", "quadrupole_coupling_size_MHz": 26.3, "highest_NQR_line_MHz": 13.3}, "Cr1": {"Vzz_1e21_V_per_m2": 2.34, "asymmetry": 0.73, "isotope": "53Cr", "quadrupole_coupling_size_MHz": 8.48, "highest_NQR_line_MHz": 4.6}, "Cr2": {"Vzz_1e21_V_per_m2": 2.36, "asymmetry": 0.51, "isotope": "53Cr", "quadrupole_coupling_size_MHz": 8.55, "highest_NQR_line_MHz": 4.45}, "O1": {"Vzz_1e21_V_per_m2": 2.97, "asymmetry": 0.42, "Vzz_axis": "towards a neighbouring Cr", "isotope": "17O", "quadrupole_coupling_size_MHz": 1.84, "highest_NQR_line_MHz": 0.533}, "O2": {"Vzz_1e21_V_per_m2": 4.6, "asymmetry": 0.5, "Vzz_axis": "at 36° to its shortest bond (to Cr)", "isotope": "17O", "quadrupole_coupling_size_MHz": 2.85, "highest_NQR_line_MHz": 0.818}, "O3": {"Vzz_1e21_V_per_m2": 5.83, "asymmetry": 0.71, "Vzz_axis": "at 38° to its shortest bond (to Cr)", "isotope": "17O", "quadrupole_coupling_size_MHz": 3.61, "highest_NQR_line_MHz": 1.0}, "O4": {"Vzz_1e21_V_per_m2": 2.21, "asymmetry": 0.51, "Vzz_axis": "towards a neighbouring Cr", "isotope": "17O", "quadrupole_coupling_size_MHz": 1.37, "highest_NQR_line_MHz": 0.392}, "O5": {"Vzz_1e21_V_per_m2": 2.27, "asymmetry": 0.42, "Vzz_axis": "towards a neighbouring Cr", "isotope": "17O", "quadrupole_coupling_size_MHz": 1.41, "highest_NQR_line_MHz": 0.409}, "O6": {"Vzz_1e21_V_per_m2": 5.71, "asymmetry": 0.74, "Vzz_axis": "at 38° to its shortest bond (to Cr)", "isotope": "17O", "quadrupole_coupling_size_MHz": 3.53, "highest_NQR_line_MHz": 0.975}, "O7": {"Vzz_1e21_V_per_m2": 4.5, "asymmetry": 0.62, "Vzz_axis": "at 39° to its shortest bond (to Cr)", "isotope": "17O", "quadrupole_coupling_size_MHz": 2.78, "highest_NQR_line_MHz": 0.785}, "O8": {"Vzz_1e21_V_per_m2": 2.97, "asymmetry": 0.42, "Vzz_axis": "towards a neighbouring Cr", "isotope": "17O", "quadrupole_coupling_size_MHz": 1.84, "highest_NQR_line_MHz": 0.534}}}, "structure": {"cell": {"a": 5.26, "b": 7.862, "c": 8.714, "alpha": 78.79, "beta": 89.88, "gamma": 74.33}, "sites": [["Ag", "2i", 0.2492, 0.5008, 0.7497], ["Ba", "1a", 0, 0, 0], ["Ba", "1f", 0.5, 0, 0.5], ["Cr", "2i", 0.1078, 0.7447, 0.3763], ["Cr", "2i", 0.393, 0.2558, 0.1235], ["O", "2i", 0.0091, 0.9655, 0.3408], ["O", "2i", 0.1621, 0.3271, 0.6094], ["O", "2i", 0.2007, 0.3207, 0.9597], ["O", "2i", 0.2296, 0.312, 0.2717], ["O", "2i", 0.2712, 0.6895, 0.228], ["O", "2i", 0.3009, 0.6787, 0.5399], ["O", "2i", 0.3383, 0.671, 0.8931], ["O", "2i", 0.4927, 0.035, 0.1599]], "relaxed_in": "r²SCAN", "starting_structure": "a calculated one from the Alexandria database"}, "ground_state": {"method": "r²SCAN", "program": "dft", "energy_above_hull_meV_per_atom": 56, "magnetic_order": "antiferromagnetic"}, "notes_on_the_results": {"notes": ["By Löwdin's projections, O2's p orbital along the axis of Vzz holds 1.52 electrons, and the two across it 1.62 each on average; O3's p orbital along the axis of Vzz holds 1.51 electrons, and the two across it 1.63 each on average; O6's p orbital along the axis of Vzz holds 1.51 electrons, and the two across it 1.63 each on average. These counts move charge from anions to cations, so they compare only between sites with like neighbours, and to about 0.03 electron. In our tests an imbalance of under 0.2 electron followed the gradient poorly.", "The remaining notes are on the crystal's structure and ground state.", "The crystal's relaxation began in space group R-3 with 12 atoms in the primitive cell, and didn't keep that symmetry.", "Against the structure on which the magnetic orders were first compared, the lowest one's relaxation strains the crystal by up to 5.2% and shifts atoms by up to 0.17 Å.", "Without a U, the gap in r²SCAN of a compound with moments on an open d shell can be several times too narrow."]}, "run_times": {"this_property": ["r²SCAN single point with electric field gradients (48 atoms, 400 k-points, spin-polarised): 13 min on 32 vCPUs (AMD EPYC).", "r²SCAN single point (48 atoms, 400 k-points, spin-polarised): 26 min on 32 vCPUs (AMD EPYC).", "Together these used 21 vCPU-hours."]}}